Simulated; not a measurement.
{"formula": "C11H8IN3O", "space_group": "P-1", "property": "orbital make-up of the electronic states", "method": {"name": "r²SCAN+rVV10, with Löwdin's projections of the states", "program": "our DFT code", "known_error": "In our tests on 61 crystals, our DFT code and VASP agreed within 0.05 eV on a centre and 1 point on a share nine times in ten, but another choice of orbitals often changes a share by 10 to 60% of itself, and typically moves a centre by 0.1 eV, or by 0.3 for an early metal's d and 0.7 for a metal's p."}, "notes": ["Our DFT code projects the states on free atoms' orbitals, made orthogonal by Löwdin's method, and our own script averages over energy, so counts and shares are approximate.", "A shell's centre is the mean energy of the middle 80% of its filled states, over all its element's atoms, and its marks are the means around their 10% and 90% points. Its count includes its share of the bonds, so a formally empty shell has one too.", "What a shell has below the lowest energy that is counted, as in the 2s bands of N, O and F, is left out, so its count can be short.", "Energies are from the valence-band top, and states are counted down to −12 eV. A shell may have gaps between its marks, so its centre is a mean and needn't be a level. Weight in a distant band can pull a mark far out, and the centre too.", "The shares of the highest filled and the lowest empty state are means over any states that are degenerate with them. Those within 0.3 eV can differ, since a flatter band nearby can outweigh that state.", "The rest of the states lies in shells that aren't named, such as most elements' outer s, or in no orbital, as between the atoms.", "These states are calculated without spin–orbit coupling, which would split I 5p.", "The remaining notes are on the crystal's structure and ground state.", "In a crystal of molecules, the gap in r²SCAN+rVV10 was typically 35 to 45% narrower than by G₀W₀ in our tests."], "values": {"filled_shells": {"C 2p": {"electrons_per_atom": 2.6, "centre_eV": -5.28, "lower_mark_eV": -9.5, "upper_mark_eV": -1.4}, "H 1s": {"electrons_per_atom": 0.6, "centre_eV": -6.41, "lower_mark_eV": -10.0, "upper_mark_eV": -3.4}, "O 2p": {"electrons_per_atom": 4.6, "centre_eV": -3.52, "lower_mark_eV": -7.0, "upper_mark_eV": -1.0}, "N 2p": {"electrons_per_atom": 3.4, "centre_eV": -4.89, "lower_mark_eV": -9.7, "upper_mark_eV": -1.2}, "I 5p": {"electrons_per_atom": 4.9, "centre_eV": -1.82, "lower_mark_eV": -4.4, "upper_mark_eV": -0.4}}, "shares_within_0.3_eV_of_the_valence_band_top_percent": {"C 2p": 43, "I 5p": 41, "N 2p": 11, "O 2p": 4, "the rest": 1}, "shares_within_0.3_eV_of_the_conduction_band_bottom_percent": {"C 2p": 47, "N 2p": 41, "O 2p": 8, "the rest": 4}, "shares_of_the_highest_filled_state_percent": {"C 2p": 44, "I 5p": 42, "N 2p": 10, "O 2p": 3, "the rest": 1}, "shares_of_the_lowest_empty_state_percent": {"C 2p": 49, "N 2p": 38, "O 2p": 9, "the rest": 4}}, "structure": {"cell": {"a": 5.887, "b": 7.419, "c": 12.852, "alpha": 80.42, "beta": 84.88, "gamma": 68.51}, "sites": [["C", "2i", 0.0167, 0.0048, 0.2107], ["C", "2i", 0.0418, 0.518, 0.2202], ["C", "2i", 0.0856, 0.905, 0.3112], ["C", "2i", 0.0909, 0.1242, 0.6147], ["C", "2i", 0.17, 0.5919, 0.6441], ["C", "2i", 0.1694, 0.4006, 0.8382], ["C", "2i", 0.1799, 0.6998, 0.5356], ["C", "2i", 0.2269, 0.9237, 0.8158], ["C", "2i", 0.3365, 0.0468, 0.6416], ["C", "2i", 0.3814, 0.5105, 0.7027], ["C", "2i", 0.4045, 0.947, 0.7414], ["H", "2i", 0.1556, 0.0221, 0.1529], ["H", "2i", 0.1664, 0.3226, 0.9174], ["H", "2i", 0.176, 0.2583, 0.4702], ["H", "2i", 0.2125, 0.5315, 0.1875], ["H", "2i", 0.2755, 0.8463, 0.3309], ["H", "2i", 0.4045, 0.1127, 0.2395], ["H", "2i", 0.4737, 0.0688, 0.5842], ["H", "2i", 0.4495, 0.4751, 0.3311], ["O", "2i", 0.3692, 0.721, 0.4983], ["N", "2i", 0.0367, 0.2303, 0.5138], ["N", "2i", 0.0418, 0.4227, 0.3175], ["N", "2i", 0.3817, 0.4141, 0.7999], ["I", "2i", 0.3343, 0.7838, 0.9685]], "relaxed_in": "r²SCAN+rVV10", "starting_structure": "a measured one from the Crystallography Open Database"}, "ground_state": {"method": "r²SCAN+rVV10", "program": "our DFT code", "energy_above_hull_meV_per_atom": 281, "magnetic_order": "none"}, "notes_on_the_results": {"notes": ["The remaining notes are on the crystal's structure and ground state.", "Its volume ends 7% smaller than in the measured structure from which it began. The calculation leaves out thermal and zero-point expansion."]}, "run_times": {"this_property": ["Our DFT code, r²SCAN+rVV10 single point with density of states (48 atoms, 60 k-points, 400-point k-mesh for the density of states): 1.9 min on 16 vCPUs (AMD EPYC)."]}}